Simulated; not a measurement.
{"formula": "ScFe2Ga", "space_group": "Pmma", "property": "orbital make-up of the electronic states", "method": {"name": "r²SCAN, with Löwdin's projections of the states", "program": "our DFT code", "known_error": "In our tests on 61 crystals, our DFT code and VASP agreed within 0.05 eV on a centre and 1 point on a share nine times in ten, but another choice of orbitals often changes a share by 10 to 60% of itself, and typically moves a centre by 0.1 eV, or by 0.3 for an early metal's d and 0.7 for a metal's p."}, "notes": ["Our DFT code projects the states on free atoms' orbitals, made orthogonal by Löwdin's method, and our own script averages over energy, so counts and shares are approximate.", "A shell's centre is the mean energy of the middle 80% of its filled states, over all its element's atoms, and its marks are the means around their 10% and 90% points. Its count includes its share of the bonds, so a formally empty shell has one too.", "Energies are from the Fermi level, and states are counted down to −12 eV, or −17 for Sc 3d, Ga 4s and Ga 4p. A shell may have gaps between its marks, so its centre is a mean and needn't be a level. Weight in a distant band can pull a mark far out, and the centre too.", "Densities of states are of both spins, and are converged to about 5%, except beside narrow peaks and in dips. Those at the Fermi level are averaged over about 0.1 eV, so beside a steep edge they take in its tail.", "The rest of the states lies in shells that aren't named, such as most elements' outer s, or in no orbital, as between the atoms. Most metals' empty p shells aren't projected on, so their neighbours' counts and shares take in part of that weight.", "The d shell of Sc is wide enough to take in part of the neighbours' states, so its weight in the filled states and at the Fermi level can be too high.", "The remaining notes are on the crystal's structure and ground state.", "r²SCAN puts the magnetic metals Cr, Fe and Co too low in energy beside many of their compounds, so one that has been made can seem unstable, most of all where that element is among its competing phases.", "r²SCAN can give a metal moments that are too large, or that the real one lacks, and can choose the wrong order."], "caution": "The crystal's structure or ground state is in some doubt; see the notes after the results.", "structure": {"cell": {"a": 4.832, "b": 3.948, "c": 6.479}, "sites": [["Sc", "2e", 0.25, 0, 0.3127], ["Fe", "2b", 0, 0.5, 0], ["Fe", "2e", 0.25, 0, 0.8921], ["Ga", "2f", 0.25, 0.5, 0.6495]], "relaxed_in": "r²SCAN", "starting_structure": "a calculated one from the Alexandria database"}, "values": {"filled_shells": {"Sc 3d": {"electrons_per_atom": 1.9, "centre_eV": -1.94, "lower_mark_eV": -5.1, "upper_mark_eV": -0.3}, "Fe 3d": {"electrons_per_atom": 6.8, "centre_eV": -2.47, "lower_mark_eV": -4.3, "upper_mark_eV": -0.8}, "Ga 4s": {"electrons_per_atom": 1.3, "centre_eV": -6.82, "lower_mark_eV": -8.6, "upper_mark_eV": -2.8}, "Ga 4p": {"electrons_per_atom": 2.6, "centre_eV": -2.86, "lower_mark_eV": -6.0, "upper_mark_eV": -0.7}}, "states_at_the_fermi_level_per_eV_per_atom": 0.57, "mean_states_per_eV_per_atom_in_ranges_from_the_fermi_level": {"−1.5 to 0 eV": 0.87, "−0.3 to 0 eV": 0.54, "0 to 0.3 eV": 0.65, "0 to 1.5 eV": 0.76}, "shares_at_the_fermi_level_percent": {"Fe 3d": 43, "Sc 3d": 29, "Ga 4p": 14, "Ga 4s": 2, "the rest": 12}, "states_at_the_fermi_level_per_eV_per_atom_of_its_element": {"Sc 3d": 0.66, "Fe 3d": 0.49, "Ga 4s": 0.045, "Ga 4p": 0.31}}, "ground_state": {"method": "r²SCAN", "program": "our DFT code", "energy_above_hull_meV_per_atom": 70, "magnetic_order": "ferromagnetic", "kind_of_order_is_decided_in_this_method": false}, "notes_on_the_results": {"notes": ["Within 1.5 eV of the Fermi level the density of states, per eV and atom and averaged over about 0.1 eV, is highest (1.25) at +1.45 eV. Within 1.5 eV of the Fermi level it is lowest (0.48) at +0.75 eV.", "The remaining notes are on the crystal's structure and ground state.", "The magnetic order is undecided, since the lowest states are too close to rank with confidence."]}, "run_times": {"this_property": ["Our DFT code, r²SCAN single point with density of states (8 atoms, 432 k-points, 2,380-point k-mesh for the density of states, spin-polarised): 41 s on 16 vCPUs (AMD EPYC)."]}}